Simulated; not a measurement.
{"formula": "Sc3TiC2Se2", "space_group": "P3m1", "property": "plasma frequency and Fermi velocity", "method": {"name": "r²SCAN", "program": "The DFT code and BoltzTraP2 26.3.1", "known_error": "In our tests on 28 metals, its plasma frequencies missed the measured ones by 13% in the median and were mostly too high, most of all in the magnets Fe and FeSn, at 1.7 and 2.6 times the measured."}, "notes": ["BoltzTraP2 interpolated the bands from 558 irreducible k-points. The sums over the Fermi surface are at 300 K, without spin–orbit coupling. The plasma frequency is Drude's, unscreened. All electrons are taken to have one mean free path λ, which isn't calculated. Correlations that make electrons heavier are left out."], "structure": {"cell": {"a": 3.436, "c": 12.16}, "sites": [["Sc", "1a", 0, 0, 0], ["Sc", "1a", 0, 0, 0.3076], ["Sc", "1b", "1/3", "2/3", 0.5068], ["Ti", "1b", "1/3", "2/3", 0.8096], ["C", "1c", "2/3", "1/3", 0.4093], ["C", "1c", "2/3", "1/3", 0.8955], ["Se", "1a", 0, 0, 0.6668], ["Se", "1b", "1/3", "2/3", 0.1529]], "relaxed_in": "r²SCAN", "starting_structure": "a calculated one from the Open Quantum Materials Database"}, "values": {"plasma_frequency_eV": 2.61, "rms_fermi_velocity_1e5_m_per_s": 3.38, "resistivity_times_mean_free_path_1e-16_ohm_m2": 25.0, "lowest_plasma_frequency_eV": 0.59, "highest_plasma_frequency_eV": 3.17, "resistivity_times_mean_free_path_along_best_axis_1e-16_ohm_m2": 17.1, "resistivity_times_mean_free_path_along_worst_axis_1e-16_ohm_m2": 366}, "ground_state": {"method": "r²SCAN", "program": "dft", "energy_above_hull_meV_per_atom": 98, "magnetic_order": "none"}, "notes_on_the_results": {"notes": ["The plasma frequency is 3.17 eV in the ab plane and 0.59 along c, with a root mean square of 2.61. On their own k-mesh, these sums have 0.35 states per eV and atom at the Fermi level.", "The resistivity times λ is 17.1 × 10⁻¹⁶ Ω m² in the ab plane and 366 along c, with a harmonic mean of 25.0."]}, "run_times": {"this_property": ["r²SCAN single point with band energies (8 atoms, 450 k-points, bands at 88 k-points): 29 s on 4 vCPUs (Intel Xeon).", "r²SCAN single point with band energies, 4 runs (8 atoms, 450 k-points): from 11 s (bands at 320 k-points) to 43 s (bands at 558 k-points) on 16 vCPUs, summing to 91 s.", "BoltzTraP2, band interpolation and Boltzmann transport, 3 runs (8 atoms, 4 bands): from 4 s (182 irreducible k-points) to 5 s (558 irreducible k-points) on 4 vCPUs (AMD EPYC), summing to 14 s.", "Together these used 27 vCPU-minutes."]}}